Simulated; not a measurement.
{"formula": "Ca3Zn2P4", "space_group": "C2/m", "property": "phonon spectrum", "method": {"name": "harmonic phonons by finite displacements in r²SCAN", "program": "The DFT code for the forces and phonopy 4.13 for the interpolation, with our own scripts for the force constants and sums", "known_error": "In our tests on crystals that r²SCAN makes metals without moments, the entropy at 298 K was typically 2% from the measured one and at worst 13% too low (13 crystals), the highest optical frequency at Γ, without any longitudinal shift, typically 4% and at worst 14% (14), and the zone's boundary wasn't tested."}, "notes": ["The force constants are from frozen waves at 6 distinct wavevectors, on a superlattice that is at least 8 Å across.", "The electrons are smeared by 0.15 eV, which weakens any anomaly that comes from the Fermi surface.", "On a superlattice under 10 Å across the displacements may be off by 5% or more, since it has few of the long waves on which they rest.", "The sums over the modes are given whether or not the crystal survives to each temperature, and leave out anharmonicity, thermal expansion and the electrons' part.", "The k-points can move a metal's low modes far: in our tests a denser mesh raised one by half in one metal, and made a large imaginary one real in another.", "An instability that the Fermi surface causes between the calculated wavevectors could be missed, as could a weak one to a uniform strain.", "The Debye temperature is that of a Debye spectrum with the same mean frequency, and can lie far from the usual one, which rests on the sound waves.", "The dispersion's lines are in the reciprocal axes of the conventional cell, and run from Γ up to the wave that doubles the primitive cell. A point with * is interpolated, which is least sure for the lowest branches, and can make a real mode imaginary. On a superlattice under 10 Å across, a low mode with * can be off by half or more, as one was in our test of HfVGe.", "Wavevectors q are in the reciprocal axes of the conventional cell."], "caution": "Some of these results are doubtful; see the notes after them.", "structure": {"cell": {"a": 15.06, "b": 4.046, "c": 6.514, "beta": 112.95}, "sites": [["Ca", "2a", 0, 0, 0], ["Ca", "4i", 0.1421, 0, 0.571], ["Zn", "4i", 0.3286, 0, 0.0287], ["P", "4i", 0.207, 0, 0.198], ["P", "4i", 0.4933, 0, 0.3223]], "relaxed_in": "r²SCAN", "starting_structure": "a calculated one, made by putting other elements into a structure from the Materials Project or the Crystallography Open Database and relaxing it with the learned potential PET-OMat"}, "values": {"has_imaginary_modes": false, "highest_frequency_cm-1": 429, "optical_frequencies_at_gamma_cm-1": [105, 110, 116, 122, 128, 128, 144, 147, 163, 165, 183, 189, 196, 217, 230, 237, 246, 247, 263, 265, 266, 285, 307, 429], "frequencies_at_zone_boundary_cm-1": {"q = (1, 0, 1/2)": [64, 70, 84, 97, 102, 108, 123, 134, 143, 145, 148, 159, 170, 191, 192, 196, 200, 234, 244, 249, 253, 258, 268, 276, 287, 323, 424], "q = (1, 0, 0)": [68, 80, 80, 89, 105, 108, 122, 125, 138, 146, 148, 149, 169, 171, 178, 189, 197, 236, 246, 247, 257, 261, 269, 287, 292, 310, 417], "q = (0, 0, 1/2)": [69, 72, 77, 96, 103, 116, 116, 121, 139, 143, 157, 165, 174, 178, 183, 192, 204, 228, 240, 251, 253, 258, 279, 280, 301, 312, 426], "q = (1/2, 1/2, 1/2)": [78, 92, 102, 111, 119, 119, 148, 151, 152, 156, 166, 181, 191, 206, 214, 217, 227, 239, 245, 246, 256, 264, 273, 279, 305, 306, 417], "q = (1/2, 1/2, 0)": [99, 114, 114, 119, 128, 131, 133, 142, 159, 166, 170, 173, 183, 188, 198, 217, 230, 235, 242, 244, 259, 269, 280, 283, 300, 306, 415]}, "dispersion_cm-1": {"(ζ, 0, 0)": {"ζ = 0": [0, 0, 0, 105, 110, 116, 122, 128, 129, 144, 147, 163, 165, 183, 189, 195, 217, 230, 237, 246, 247, 263, 265, 266, 285, 307, 429], "ζ = 1/2*": [39, 46, 70, 100, 108, 111, 117, 125, 133, 142, 146, 165, 168, 175, 185, 189, 204, 238, 244, 247, 251, 262, 262, 280, 289, 308, 423], "ζ = 1": [68, 80, 80, 89, 105, 108, 122, 125, 138, 146, 148, 149, 169, 171, 178, 189, 197, 236, 246, 247, 257, 261, 269, 287, 292, 310, 417]}, "(0, ζ, 0)": {"ζ = 0": [0, 0, 0, 105, 110, 116, 122, 128, 129, 144, 147, 163, 165, 183, 189, 195, 217, 230, 237, 246, 247, 263, 265, 266, 285, 307, 429], "ζ = 1/2*": [103, 111, 114, 118, 128, 133, 133, 142, 151, 162, 172, 178, 180, 192, 197, 216, 234, 234, 239, 249, 262, 265, 278, 284, 303, 303, 415], "ζ = 1": [68, 80, 80, 89, 105, 108, 122, 125, 138, 146, 148, 149, 169, 171, 178, 189, 197, 236, 246, 247, 257, 261, 269, 287, 292, 310, 417]}, "(0, 0, ζ)": {"ζ = 0": [0, 0, 0, 105, 110, 116, 122, 128, 129, 144, 147, 163, 165, 183, 189, 195, 217, 230, 237, 246, 247, 263, 265, 266, 285, 307, 429], "ζ = 1/4*": [41, 47, 82, 88, 105, 110, 122, 129, 135, 147, 148, 151, 171, 187, 191, 191, 214, 232, 238, 249, 255, 258, 261, 274, 292, 312, 428], "ζ = 1/2": [69, 72, 77, 96, 103, 116, 116, 121, 139, 143, 157, 165, 174, 178, 183, 192, 204, 228, 240, 251, 253, 258, 279, 280, 301, 312, 426]}}, "density_of_states": {"bin_width_cm-1": 25, "percent_of_modes": [0, 1, 2, 6, 14, 10, 12, 11, 7, 11, 11, 7, 4, 0, 0, 0, 3, 0]}, "mean_frequency_cm-1": 196, "mean_frequency_by_element_cm-1": {"Ca": 172, "Zn": 141, "P": 242}, "debye_temperature_of_the_mean_frequency_K": 377, "widest_gap_cm-1": 90, "branch_groups": [{"branches": 26, "range_cm-1": [0, 323], "kinetic_energy_percent": {"P": 42, "Ca": 35, "Zn": 23}}, {"branches": 1, "range_cm-1": [413, 429], "kinetic_energy_percent": {"P": 99}}], "zero_point_energy_meV_per_atom": 36.5, "vibrational_free_energy_meV_per_atom": {"50 K": 36, "100 K": 34, "200 K": 18, "298 K": -8, "600 K": -129, "1000 K": -349}, "vibrational_entropy_J_per_K_mol_atoms": {"50 K": 2.0, "100 K": 8.5, "200 K": 20.8, "298 K": 29.6, "600 K": 46.2, "1000 K": 58.8}, "isochoric_heat_capacity_J_per_K_mol_atoms": {"50 K": 5.2, "100 K": 13.8, "200 K": 20.9, "298 K": 22.9, "600 K": 24.4, "1000 K": 24.8}, "isochoric_specific_heat_at_298_K_J_per_g_K": 0.551, "mean_on_site_force_constant_N_per_m": {"Ca": 76, "Zn": 91, "P": 119}, "rms_displacement_along_one_axis_at_298_K_Å": {"Ca": 0.096, "Zn": 0.095, "P": 0.089}, "rms_displacement_along_one_axis_at_0_K_Å": {"Ca": 0.052, "Zn": 0.046, "P": 0.052}, "rms_displacement_by_axis_at_298_K_Å": {"Ca": {"a": 0.099, "b": 0.096, "c": 0.099}, "Zn": {"a": 0.098, "b": 0.094, "c": 0.097}, "P": {"a": 0.087, "b": 0.095, "c": 0.087}}}, "ground_state": {"method": "r²SCAN", "program": "dft", "energy_above_hull_meV_per_atom": 27, "magnetic_order": "none"}, "notes_on_the_results": {"notes": ["The zone's boundary is listed only where a wave doubles the cell. The softest mode there has 66% of its kinetic energy on P and 28% on Ca, and moves the atoms mostly along b. P moves furthest.", "It's calculated as a metal, without LO–TO splitting, so if the real crystal has a gap, the top of each band of modes may be too low.", "The remaining notes are on the crystal's structure and ground state.", "The ground state's bands, in r²SCAN, touch or overlap only slightly, and that functional can close a real gap."]}, "run_times": {"this_property": ["r²SCAN single point, 81 runs: from 9 s (9 atoms, 384 k-points) to 50 s (18 atoms, 192 k-points) on 16 vCPUs, summing to 40 min.", "phonopy, phonon spectrum and thermal properties from given force constants (9 atoms): 2 s on 4 vCPUs (AMD EPYC).", "phonopy, phonon density of states from given force constants (9 atoms): 2 s on 4 vCPUs (AMD EPYC).", "phonopy, phonon dispersion from given force constants (9 atoms): 2 s on 4 vCPUs (AMD EPYC).", "Together these used 11 vCPU-hours."]}}